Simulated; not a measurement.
{"formula": "Ba2CaCu4O8", "space_group": "Cmmm", "property": "Bader charges", "method": {"name": "r²SCAN, with Bader's analysis of the density", "program": "our DFT code", "known_error": "In our tests on over 100 crystals, our DFT code's and VASP's mean charges of an element differed by 0.01 e in the median, and by about 0.3 e at most, in perchlorates, where our DFT code's match a calculation with all the electrons."}, "notes": ["Sites are numbered by element in the order of the structure's list, and are given only where an element's atoms differ by 0.05 e or more.", "A Bader charge is not an oxidation state: in a salt it's usually smaller, and in an alloy it also counts how the atoms share the space.", "Our own script averages the atoms' charges, and gives any maximum of the density on a bond between two like atoms of a non-metal or metalloid to those atoms.", "Electrons between the atoms, as in an electride, count as an atom's unless the density has a maximum there.", "The remaining notes are on the crystal's structure and ground state.", "Without a U, r²SCAN can turn an insulating oxide or halide with moments into a metal.", "r²SCAN can give a metal moments that are too large, or that the real one lacks, and can choose the wrong order."], "caution": "The crystal's structure or ground state is in some doubt; see the notes after the results.", "values": {"mean_charges_e": {"Ba": 1.56, "Ca": 1.59, "Cu": 1.15, "O": -1.16}, "charges_of_unlike_sites_e": {"O1": -1.19, "O2": -1.19, "O3": -1.06, "O4": -1.22}, "mean_basin_volumes_Å3": {"Ba": 21.8, "Ca": 11.0, "Cu": 11.1, "O": 12.7}}, "structure": {"cell": {"a": 3.805, "b": 27.518, "c": 3.835}, "sites": [["Ba", "4i", 0, 0.1325, 0], ["Ca", "2a", 0, 0, 0], ["Cu", "4j", 0, 0.2874, 0.5], ["Cu", "4j", 0, 0.4386, 0.5], ["O", "4i", 0, 0.4439, 0], ["O", "4j", 0, 0.0554, 0.5], ["O", "4j", 0, 0.2195, 0.5], ["O", "4j", 0, 0.353, 0.5]], "relaxed_in": "r²SCAN", "starting_structure": "a calculated one, made by putting other elements into a structure from the Materials Project or the Crystallography Open Database and relaxing it with the learned potential PET-OMat"}, "ground_state": {"method": "r²SCAN", "program": "our DFT code", "energy_above_hull_meV_per_atom": 30, "magnetic_order": "antiferromagnetic", "kind_of_order_is_decided_in_this_method": false}, "notes_on_the_results": {"notes": ["The remaining notes are on the crystal's structure and ground state.", "The magnetic order is undecided, since the lowest states are too close to rank with confidence."]}, "run_times": {"this_property": ["Our DFT code, r²SCAN single point with Bader charges (15 atoms, 585 k-points, spin-polarised): 2.7 min on 16 vCPUs (AMD EPYC)."]}}